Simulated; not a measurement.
{"formula": "Nb6VPt", "space_group": "Pm-3", "property": "magnetic ground state among collinear orders", "method": {"name": "r²SCAN", "program": "dft", "known_error": "On metals of V to Ni other than oxides and halides in our tests, it told rightly whether a magnet has a net moment or is an antiferromagnet in 82 of 96, made strong magnets' net moments 14% too large on average, and gave moments to 13 of 22 that have no magnetic order. Its competing phases and elements may have used any of our builds. Put on one zero, their energies agreed within 0.13 meV per atom in nine of ten, but about one magnetic run in fifty ended in another state."}, "notes": ["The moments are spins alone, and a site's is that within a sphere whose radius is about 0.4 of its atom's shortest bond.", "The values with spin–orbit coupling rest on a further run, with no atom moved and the spins started along c. All the others leave it out.", "Moments that are too large can reverse the polarisation's sign, as they do in iron.", "In our tests r²SCAN made most magnetic metals' net moments too large, a few by over half. A weak moment can be several times too large, and even a large one may not be real."], "caution": "Some of these results are doubtful; see the notes after them.", "values": {"magnetic_order": "ferromagnetic", "kind_of_order_is_decided_in_this_method": true, "net_moment_μB_per_formula_unit": 1.65, "magnetisation_T": 0.14, "site_moments_μB": {"V": 1.31}, "spin_polarisation_at_fermi_level_percent": -7, "with_spin_orbit": {"sizes_of_spin_moments_μB": {"V": 1.31}, "net_spin_moment_μB_per_formula_unit": 1.5}, "without_it_on_the_same_k_points": {"sizes_of_spin_moments_μB": {"V": 1.32}, "net_spin_moment_μB_per_formula_unit": 1.53}, "list_of_orders": [{"order": "parallel spins", "energy_meV_per_magnetic_atom": 0}, {"order": "spins opposed in 1/3 of the V–V pairs at 5.17 Å and 2/3 at 7.32 Å", "energy_meV_per_magnetic_atom": 13.4}, {"order": "spins opposed in 1/3 of the V–V pairs at 5.17 Å and half at 7.32 Å", "energy_meV_per_magnetic_atom": 29}, {"order": "spins opposed in 2/3 of the V–V pairs at 5.17 Å and 2/3 at 7.32 Å", "energy_meV_per_magnetic_atom": 29}, {"order": "spins opposed in all of the V–V pairs at 5.17 Å and none at 7.32 Å (0.8 μB on V)", "energy_meV_per_magnetic_atom": 60}]}, "structure": {"cell": {"a": 5.174}, "sites": [["Nb", "6f", 0.2485, 0, 0.5], ["V", "1a", 0, 0, 0], ["Pt", "1b", 0.5, 0.5, 0.5]], "relaxed_in": "r²SCAN", "starting_structure": "a calculated one from the Alexandria database"}, "ground_state": {"method": "r²SCAN", "program": "dft", "energy_above_hull_meV_per_atom": 20}, "notes_on_the_results": {"notes": ["By their coarse meshes of k-points, the list's energies can be several meV off.", "The polarisation is averaged over about 0.1 eV, and is negative since it favours the minority spin.", "This is the lowest state found from six collinear starts. The list's distances and energies, per V, are from rougher runs with fewer k-points, on the structure relaxed from parallel spins. With the two compared states relaxed and with the full k-points, the best other state lies 13.6 meV per V higher. The list leaves out the state without moments, which lies at +72."]}}